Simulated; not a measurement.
{"what": "Decomposition of CH2CHCHCO in the gas", "formula": "C4H4O", "about": "The first step by which one uncharged molecule falls into two, in the gas, which competes with atomic layer deposition. Routes of several steps, chains of radicals, reactions between molecules and those on surfaces weren't searched, and any of them can be far faster. The molecule is a precursor, a co-reactant or a possible by-product of a cycle that deposits a conductor, and may never have been made. Formulas show which atoms are joined, and no multiple bonds.", "method": {"program": "The DFT code, in Gaussian basis sets, with all electrons and scalar relativity (X2C), but for the values that are marked as in plane waves.", "search": "The learned potential OrbMol-v2 searched each species' shapes, conformers and spins. It also ranked the breaking of every bond outside a ring, and the usual eliminations, in which an atom or group moves through a ring of up to six to another that then leaves. It sought the saddles of up to six with low products. DFT followed the loss of each ligand from a metal, and what the potential found likeliest of the rest. Retro-ene steps, those that break two bonds of a ring, and most within one alkyl group weren't searched.", "structures": "The lowest few forms of each low spin, and the saddles, were relaxed in PBE0-D3(BJ), which also gave the harmonic vibrations. That used x2c-TZVPPall on C and H, and the energies' basis on other atoms.", "energies": "Single points on those structures, each with a search for lower electronic states, in x2c-TZVPPall (quadruple zeta from K on) with added diffuse functions, and with no counterpoise correction. Open shells are unrestricted, and so is a singlet where that lowers it. Each species has the spin that is lowest in ωB97M-V, which is the main method, and a saddle has the molecule's. ωB97M(2) is a double hybrid, which can fail badly for a partly filled d shell.", "CCSD(T)": "On restricted Hartree–Fock orbitals, in x2c-TZVPPall, plus MP2's change on going to x2c-QZVPPall with added diffuse functions. Hf to Hg instead have cc-pwCVTZ-PP and cc-pwCVQZ-PP, with core potentials. The valence is correlated, with any shells just under it. It isn't extrapolated to a complete basis.", "plane_waves": "Four functionals that are used on metals' surfaces are shown for comparison, and enter no rate. They are PAW single points on the same structures and spins, with 10 Å or more between periodic images, and cutoffs centred on 510 or 570 eV. RPBE has no dispersion, and optB88-vdW is close kin to rev-vdW-DF2, so their agreement shows little.", "thermal_terms": "An ideal gas of rigid rotors with unscaled harmonic vibrations, in one conformer. The entropy of modes under about 100 cm⁻¹ is damped by Grimme's formula. All the methods share these terms, and the spin–orbit shift.", "charges_and_bond_orders": "Intrinsic charges come from the DFT code's own form of intrinsic atomic orbitals, and bond orders are Wiberg–Mayer indices in similar orbitals.", "rates": "A channel with a saddle has transition-state theory's rate, with no tunnelling. One without is a rough ceiling, as no path was calculated: the equilibrium constant, times the rate at which its products would rejoin at every collision of hard spheres 5 Å across. That ceiling and kT/h cap every channel. A barrier to rejoining, a change of spin or the need to line up can make the real rate lower by powers of ten. Each is then slowed to 100 Pa of N2 by Lindemann and Hinshelwood's formula, with strong collisions and harmonic states. They're forward rates alone, and an error of 10 kJ/mol changes one 8-fold at 300 °C. The shared entropies' error can be tenfold too, and isn't in the spread."}, "check_against_measurements": "On 36 measured main-group bond enthalpies (nearly all to H, halogens or alkyls, and none of them to Ga or In), ωB97M-V is off by a mean of 10 kJ/mol (3.1%), and passes the marks that were set beforehand. Those had too few cases like this molecule's fastest channel to check it. Against 5 measured rates of silanes' and aluminium alkyls' eliminations at high pressure, the rates were off by a mean factor of 18.1 in ωB97M-V, 19.8 in PBE0-D3(BJ) and 86.0 in r²SCAN-D4. As free-energy barriers, in ωB97M-V, 8 differences between them of over 0.2 eV (0.68 on average) were 29% off, and 100% had the right sign. So ωB97M-V missed our pass mark (tenfold, with differences under 50% off and 85% right in sign). No transition metal's rate was checked, nor the slowing at low pressure.", "searched": {"starts_of_the_molecule": 32, "channels_ranked_by_the_learned_potential": 7, "saddles_sought": 0, "saddles_that_it_found": 0}, "doubts": ["A molecule with a ring or a multiple bond often falls apart fastest by a shift of hydrogen, a retro-ene step or its ring's opening, which the total lacks.", "Some of these results are doubtful; see the notes after them."], "channels": [{"reaction": "CH2CHCHCO → CH2CHCH + CO", "how": "a covalent bond breaks", "products_less_the_molecule": {"enthalpy_at_298_K_kJ_per_mol": {"ωB97M-V": 274.4, "PBE0-D3(BJ)": 293.6, "r²SCAN-D4": 278.5, "ωB97M(2)": 275.0, "CCSD(T)": 264.9}, "agreement": "They agree on its sign, and span 29 kJ/mol, or 10% of ωB97M-V's.", "the_same_in_plane_waves": {"rev-vdW-DF2": 303.7, "r²SCAN+rVV10": 278.7, "optB88-vdW": 293.8, "RPBE": 276.1}, "PBE0-D3(BJ)_entropy_at_298_K_and_1_bar_J_per_mol_K": 161}, "spin": "Reaching the products' lowest spins needs a change of spin, whose crossing wasn't calculated.", "ceiling_on_the_forward_rate_at_300_°C": {"log10_per_s_in_100_Pa_of_N2": {"ωB97M-V": -7.4, "PBE0-D3(BJ)": -8.8, "r²SCAN-D4": -7.7, "ωB97M(2)": -7.4, "CCSD(T)": -6.7}, "in_ωB97M-V": {"at_high_pressure": {"log10_per_s": -6.6, "Arrhenius_energy_kJ_per_mol": 274, "log10_of_the_prefactor_per_s": 18.4}, "log10_of_the_share_of_10_Pa_of_this_reactant_that_this_step_alone_would_split_at_equilibrium": -6.2}}}], "these_channels_together": {"conditions": "10 Pa of the vapour in 100 Pa of N2. In ωB97M-V at 300 °C the fastest is CH2CHCHCO → CH2CHCH + CO, which has only a ceiling. It's for single molecules, with no oligomer counted.", "fastest_of_them_at_300_°C": "the same in every method", "log10_of_the_ceiling_on_the_forward_rate_per_s": {"100 °C": {"ωB97M-V": -20.2, "PBE0-D3(BJ)": -22.7, "r²SCAN-D4": -20.7, "ωB97M(2)": -20.3, "CCSD(T)": -19.0}, "200 °C": {"ωB97M-V": -12.3, "PBE0-D3(BJ)": -14.2, "r²SCAN-D4": -12.7, "ωB97M(2)": -12.4, "CCSD(T)": -11.4}, "300 °C": {"ωB97M-V": -7.4, "PBE0-D3(BJ)": -8.8, "r²SCAN-D4": -7.7, "ωB97M(2)": -7.4, "CCSD(T)": -6.7}, "400 °C": {"ωB97M-V": -4.0, "PBE0-D3(BJ)": -5.2, "r²SCAN-D4": -4.3, "ωB97M(2)": -4.1, "CCSD(T)": -3.5}}, "spread_across_methods_in_powers_of_ten": {"100 °C": 3.8, "200 °C": 2.8, "300 °C": 2.1, "400 °C": 1.7}, "°C_at_which_the_ceiling_on_the_forward_rate_reaches_0.01_per_s": {"ωB97M-V": 485, "PBE0-D3(BJ)": 530, "r²SCAN-D4": 495, "ωB97M(2)": 485, "CCSD(T)": 465}, "°C_at_which_CH2CHCHCO → CH2CHCH + CO_alone_would_split_1%_of_10_Pa_of_its_reactant_at_equilibrium": {"ωB97M-V": 590, "PBE0-D3(BJ)": 655, "r²SCAN-D4": 605, "ωB97M(2)": 595, "CCSD(T)": 565}}, "species": [{"species": "CH2CHCHCO", "spin_in_ωB97M-V": "singlet", "in_PBE0-D3(BJ)": {"bond_lengths_Å": {"C–H": [1.08], "C–C": [1.32, 1.33, 1.45], "C–O": [1.16]}, "dipole_moment_D": 0.89, "highest_filled_level_eV": -6.34, "orbital_gap_eV": 5.17, "zero_point_energy_kJ_per_mol": 174.8, "entropy_at_298_K_J_per_mol_K": 301, "atoms_Å": "C 0.000 0.000 0.000; H 0.618 -0.115 -0.882; H -0.299 1.003 0.271; C -0.383 -1.046 0.730; H -1.002 -0.882 1.606; C -0.030 -2.421 0.442; H 0.585 -2.676 -0.414; C -0.423 -3.437 1.181; O -0.765 -4.332 1.827"}}, {"species": "CH2CHCH", "spin_in_ωB97M-V": "triplet", "in_PBE0-D3(BJ)": {"bond_lengths_Å": {"C–H": [1.08, 1.09], "C–C": [1.36, 1.38]}, "atoms_Å": "C 0.000 0.000 0.000; H -0.010 -0.890 0.609; C 0.827 1.070 -0.152; H 1.723 1.088 0.475; C 0.637 2.124 -1.017; H 1.350 2.935 -1.070; H -0.231 2.164 -1.663"}}, {"species": "CO", "spin_in_ωB97M-V": "singlet", "in_PBE0-D3(BJ)": {"bond_lengths_Å": {"C–O": [1.12]}, "atoms_Å": "C 0.000 0.000 0.000; O -1.112 0.001 -0.160"}}], "relaxed_again_in_plane_waves": {"method": "From the same search, relaxed in rev-vdW-DF2 with the spin held, and with vibrations by finite differences. Its entropy is harmonic, at 1 bar, with softer modes raised to 50 cm⁻¹.", "species": [{"species": "CH2CHCHCO", "in_rev-vdW-DF2": {"spin": "singlet", "entropy_at_298_K_J_per_mol_K": 303, "wavenumbers_cm⁻¹_(imaginary_as_negative)": "129 160 403 483 538 616 682 845 905 971 1080 1156 1283 1318 1426 1618 2142 3058 3061 3079 3151"}}]}, "notes_on_the_results": {"doubts": ["The fastest channel, CH2CHCHCO → CH2CHCH + CO, needs a change of spin, so its real rate may be lower by many powers of ten.", "CCSD(T) is unsure for CH2CHCH, whose T1 diagnostic is 0.041.", "In PBE0-D3(BJ), CH2CHCH has a rearranged form, with 1 C–C bond formed, that is about 118 kJ/mol lower. The values are for the intact form."]}, "run_times": ["search over shapes, conformers and spins, with the learned potential OrbMol-v2, 3 runs (2 to 9 atoms): 9 to 36 s each on 4 vCPUs (AMD EPYC, Intel Xeon).", "rev-vdW-DF2 relaxations and vibrations in plane waves, in the DFT code (9 atoms): 513 s on 8 vCPUs (AMD EPYC).", "single points in four functionals in plane waves, in the DFT code, 4 runs (2 to 9 atoms): 57 to 159 s each on 8 vCPUs (AMD EPYC).", "PBE0-D3(BJ) relaxations and vibrations, in the DFT code, 3 runs (2 to 9 atoms): 9 to 90 s each on 4 vCPUs (AMD EPYC).", "single points in four functionals, with PBE0's charges and bond orders, in the DFT code, 3 runs (2 to 9 atoms): 7 to 33 s each on 4 vCPUs (AMD EPYC).", "survey of the ways to fall apart, with the learned potential OrbMol-v2 (9 atoms): 29 s on 4 vCPUs (AMD EPYC).", "CCSD(T) in a triple-zeta basis, and MP2 in a quadruple-zeta one, in the DFT code (9 atoms): 14 s on 8 vCPUs (AMD EPYC).", "CCSD(T) in a triple-zeta basis, and MP2 in a quadruple-zeta one, in the DFT code, 2 runs (2 to 7 atoms): 4 to 27 s each on 4 vCPUs (AMD EPYC)."]}